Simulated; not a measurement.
{"formula": "HfTiMnIn", "space_group": "P4mm", "property": "magnetocrystalline anisotropy and orbital moments", "method": {"name": "r²SCAN with spin–orbit coupling, in the projected form, by second variation, summed by tetrahedra", "program": "dft", "known_error": "On 20 ferromagnetic metals in our tests, given their measured structures and orders, it had the measured easy direction for 16 and the anisotropy constant within a factor of two for 10, but another order can reverse its sign. r²SCAN has no unique form for spins that can tilt. On 60 random magnets with small cells, in the DFT code but with smearing, older PAW data and coarser k-meshes, the spin–orbit part in its multicollinear form, which we trust less, differed from the projected form's by a median of 21%, and had the other sign for 6. In the projected form, second variation came within 10% of self-consistent runs for 56 of the 58 of those that had both."}, "notes": ["With so heavy an element, second variation can be a third off a self-consistent result.", "The anisotropy is for 0 K, and includes the dipolar energy. We haven't tested the orbital moments against measurements.", "The remaining notes are on the crystal's structure and ground state.", "r²SCAN can give a metal moments that are too large, or that the real one lacks, and can choose the wrong order."], "values": {"anisotropy_constant_MJ_per_m3": 0.83, "anisotropy_energy_meV_per_magnetic_atom": 0.38, "easy_axis": "c", "direction_is_clear_of_the_k_point_error": true, "spin_magnetisation_T": 0.13, "orbital_moments_μB": {"spins along c": {"Hf": -0.061, "Ti": -0.009, "Mn": 0.002, "In": -0.002}, "spins along a": {"Hf": -0.04, "Ti": -0.038, "Mn": 0.004, "In": -0.002}}}, "structure": {"cell": {"a": 3.255, "c": 6.841}, "sites": [["Hf", "1a", 0, 0, 0], ["Ti", "1a", 0, 0, 0.4263], ["Mn", "1b", 0.5, 0.5, 0.2414], ["In", "1b", 0.5, 0.5, 0.6941]], "relaxed_in": "r²SCAN", "starting_structure": "a calculated one from the Alexandria database"}, "ground_state": {"method": "r²SCAN", "program": "dft", "energy_above_hull_meV_per_atom": null, "magnetic_order": "ferrimagnetic"}, "notes_on_the_results": {"notes": ["Spin–orbit coupling is added to the collinear state by second variation. In r²SCAN the spin moments within atomic spheres are Hf −0.36, Ti −0.96, Mn 2.66 μB. The magnetic atoms are taken to be those of Mn.", "The easy axis is c. Spins at right angles to it, along a, cost 0.377 meV per magnetic atom more, so K = 0.83 MJ/m³, to within about 0.08 from the k-points and how they are summed.", "In meV per magnetic atom, the energy along a less that along c is made of +0.376 from spin–orbit coupling in second variation with smearing, +0.015 from removing the smearing and −0.014 from the dipolar fields between the atoms (without a sample's shape). Half the change in each element's spin–orbit energy is Hf +0.513, Ti −0.080, Mn −0.103, In +0.064. That splits what two elements cause together equally between them, and would add up to the first part if second order were exact.", "Orbital moments are means over a site's atoms, projected on orthogonalised (Löwdin) atomic orbitals, in second variation, and positive where parallel to the atom's spin.", "The anisotropy field 2|K|/M would be 15.9 T and the hardness 7.78, but no field, magnetic hardness or energy product is given as a value where μ₀M is under 0.2 T.", "The dipolar part is summed over the spin density of the run without spin–orbit coupling. It leaves out each atom's field on itself, taking an atom to be all the points that lie nearest to it. With touching spheres as the atoms, it would be −0.009 meV per magnetic atom, in place of −0.014.", "In its projected form, r²SCAN sees the spin density only along the direction that is being tested, so a tilt of the spins away from that direction has no exchange field.", "The finest k-mesh has 13,824 points. The directions' energies are summed on it by tetrahedra, which have no smearing but converge more slowly with the k-mesh. The density, the spin and orbital moments and the elements' shares have a Gaussian smearing of 0.1 eV. The PAW data and the cutoff, of 528 eV, are the defaults of the DFT code.", "The remaining notes are on the crystal's structure and ground state.", "The energy above the hull isn't given."]}, "run_times": {"this_property": ["r²SCAN single point (4 atoms, 512 k-points, spin-polarised): 14 s on 4 vCPUs (Intel Xeon).", "NumPy and SciPy, dipolar sum over the spin density: 1 s on 4 vCPUs (Intel Xeon).", "r²SCAN single point with force-theorem magnetic anisotropy, continued from the converged state, 2 runs (4 atoms, 512 k-points, spin-polarised): 98 s (4,096-point k-mesh for the non-self-consistent bands) and 3.8 min (13,824-point k-mesh for the non-self-consistent bands) on 4 vCPUs (Intel Xeon).", "Together these used 23 vCPU-minutes."]}}